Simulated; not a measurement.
{"formula": "C12H11Cl2HgNOS", "space_group": "P-1", "property": "electric field gradients and quadrupole couplings", "method": {"name": "r²SCAN+rVV10", "program": "dft", "known_error": "These runs use's own PAW data, which differ from the ground state's."}, "notes": ["The gradients are for atoms at rest. Vzz is the tensor's principal value of largest size. A coupling is the size of eQVzz/h, for the isotope's tabulated quadrupole moment Q (Stone, IAEA, INDC(NDS)-0833, 2021). A site's number counts its element's sites in the structure's order.", "Spin–orbit coupling is left out, which can move the gradients at and beside Hg. In our tests it moved some heavy elements' by next to nothing, and Bi's in Bi₂Se₃ by over half.", "We haven't compared a gradient at Hg with measurement, so the known error doesn't cover it.", "Our tests had no ²H, and no ¹⁴N in a molecule. Where water or a CH₃, NH₃ or NH₄ group turns, a measured coupling is an average, and can be far smaller.", "The remaining notes are on the crystal's structure and ground state.", "In a crystal of molecules, the gap in r²SCAN+rVV10 was typically 35 to 45% narrower than by G₀W₀ in our tests."], "caution": "Some of these results are doubtful; see the notes after them.", "values": {"sites": {"N": {"Vzz_1e21_V_per_m2": 4.0, "asymmetry": 0.59, "isotope": "14N", "quadrupole_coupling_size_MHz": 1.98, "highest_NQR_line_MHz": 1.77}, "H1": {"Vzz_1e21_V_per_m2": 2.79, "asymmetry": 0.07, "isotope": "2H", "quadrupole_coupling_size_MHz": 0.193, "highest_NQR_line_MHz": 0.148}, "H2": {"Vzz_1e21_V_per_m2": 2.78, "asymmetry": 0.07, "isotope": "2H", "quadrupole_coupling_size_MHz": 0.192, "highest_NQR_line_MHz": 0.148}, "H3": {"Vzz_1e21_V_per_m2": 2.77, "asymmetry": 0.07, "isotope": "2H", "quadrupole_coupling_size_MHz": 0.191, "highest_NQR_line_MHz": 0.147}, "H4": {"Vzz_1e21_V_per_m2": 2.55, "asymmetry": 0.04, "isotope": "2H", "quadrupole_coupling_size_MHz": 0.176, "highest_NQR_line_MHz": 0.134}, "H5": {"Vzz_1e21_V_per_m2": 2.76, "asymmetry": 0.07, "isotope": "2H", "quadrupole_coupling_size_MHz": 0.191, "highest_NQR_line_MHz": 0.147}, "H6": {"Vzz_1e21_V_per_m2": 2.8, "asymmetry": 0.05, "isotope": "2H", "quadrupole_coupling_size_MHz": 0.193, "highest_NQR_line_MHz": 0.147}, "H7": {"Vzz_1e21_V_per_m2": 2.78, "asymmetry": 0.06, "isotope": "2H", "quadrupole_coupling_size_MHz": 0.192, "highest_NQR_line_MHz": 0.147}, "H8": {"Vzz_1e21_V_per_m2": 2.58, "asymmetry": 0.03, "isotope": "2H", "quadrupole_coupling_size_MHz": 0.178, "highest_NQR_line_MHz": 0.135}, "H9": {"Vzz_1e21_V_per_m2": 2.67, "asymmetry": 0.06, "isotope": "2H", "quadrupole_coupling_size_MHz": 0.185, "highest_NQR_line_MHz": 0.141}, "H10": {"Vzz_1e21_V_per_m2": 2.68, "asymmetry": 0.08, "isotope": "2H", "quadrupole_coupling_size_MHz": 0.185, "highest_NQR_line_MHz": 0.142}, "H11": {"Vzz_1e21_V_per_m2": 2.69, "asymmetry": 0.09, "isotope": "2H", "quadrupole_coupling_size_MHz": 0.186, "highest_NQR_line_MHz": 0.144}, "Hg": {"Vzz_1e21_V_per_m2": -50.8, "asymmetry": 0.42, "Vzz_axis": "towards a neighbouring Cl", "isotope": "201Hg", "quadrupole_coupling_size_MHz": 476, "highest_NQR_line_MHz": 245}, "C1": {"Vzz_1e21_V_per_m2": -2.02, "asymmetry": 0.36}, "C2": {"Vzz_1e21_V_per_m2": 2.99, "asymmetry": 0.14}, "C3": {"Vzz_1e21_V_per_m2": 3.46, "asymmetry": 0.05}, "C4": {"Vzz_1e21_V_per_m2": 2.8, "asymmetry": 0.41}, "C5": {"Vzz_1e21_V_per_m2": 2.88, "asymmetry": 0.33}, "C6": {"Vzz_1e21_V_per_m2": -3.11, "asymmetry": 0.26}, "C7": {"Vzz_1e21_V_per_m2": 2.86, "asymmetry": 0.29}, "C8": {"Vzz_1e21_V_per_m2": 3.24, "asymmetry": 0.13}, "C9": {"Vzz_1e21_V_per_m2": 2.75, "asymmetry": 0.56}, "C10": {"Vzz_1e21_V_per_m2": 3.55, "asymmetry": 0.04}, "C11": {"Vzz_1e21_V_per_m2": 3.38, "asymmetry": 0.07}, "C12": {"Vzz_1e21_V_per_m2": 2.86, "asymmetry": 0.22}, "O": {"Vzz_1e21_V_per_m2": 25.0, "asymmetry": 0.46, "isotope": "17O", "quadrupole_coupling_size_MHz": 15.5, "highest_NQR_line_MHz": 4.46}, "S": {"Vzz_1e21_V_per_m2": -20.8, "asymmetry": 0.85, "isotope": "33S", "quadrupole_coupling_size_MHz": 34.9, "highest_NQR_line_MHz": 19.4}, "Cl1": {"Vzz_1e21_V_per_m2": 23.2, "asymmetry": 0.03, "isotope": "35Cl", "quadrupole_coupling_size_MHz": 45.8, "highest_NQR_line_MHz": 22.9}, "Cl2": {"Vzz_1e21_V_per_m2": 19.9, "asymmetry": 0.26, "isotope": "35Cl", "quadrupole_coupling_size_MHz": 39.3, "highest_NQR_line_MHz": 19.9}}}, "structure": {"cell": {"a": 6.347, "b": 10.895, "c": 11.488, "alpha": 110.73, "beta": 99.26, "gamma": 107.82}, "sites": [["N", "2i", 0.222, 0.2001, 0.0181], ["H", "2i", 0.0321, 0.1663, 0.2637], ["H", "2i", 0.1295, 0.7268, 0.5951], ["H", "2i", 0.1048, 0.0657, 0.4601], ["H", "2i", 0.1963, 0.8217, 0.3807], ["H", "2i", 0.3417, 0.8688, 0.1008], ["H", "2i", 0.343, 0.8772, 0.8903], ["H", "2i", 0.2888, 0.5695, 0.4592], ["H", "2i", 0.3145, 0.8029, 0.251], ["H", "2i", 0.3293, 0.3265, 0.5706], ["H", "2i", 0.3514, -0.0099, 0.7035], ["H", "2i", 0.3933, 0.2214, 0.1965], ["Hg", "2i", 0.2525, 0.5286, 0.9088], ["C", "2i", 0.0222, 0.1768, 0.9324], ["C", "2i", 0.0233, 0.1689, 0.1699], ["C", "2i", 0.1829, 0.8562, 0.9157], ["C", "2i", 0.1828, 0.8516, 0.0348], ["C", "2i", 0.2258, 0.8616, 0.3072], ["C", "2i", 0.2245, 0.1978, 0.1353], ["C", "2i", 0.2735, 0.1108, 0.4482], ["C", "2i", 0.2978, 0.7731, 0.5838], ["C", "2i", 0.3604, 0.0202, 0.37], ["C", "2i", 0.3982, 0.2576, 0.5094], ["C", "2i", 0.3873, 0.6839, 0.5072], ["C", "2i", 0.423, 0.9203, 0.6451], ["O", "2i", 0.4107, 0.2251, 0.9831], ["S", "2i", 0.0697, 0.1926, 0.7923], ["Cl", "2i", 0.1856, 0.5189, 0.7004], ["Cl", "2i", 0.2885, 0.5366, 0.1186]], "relaxed_in": "r²SCAN+rVV10", "starting_structure": "a measured one from the Crystallography Open Database"}, "ground_state": {"method": "r²SCAN+rVV10", "program": "dft", "energy_above_hull_meV_per_atom": 269, "magnetic_order": "none"}, "notes_on_the_results": {"notes": ["Where the asymmetry is near 1, Vzz's sign and axis say little.", "The remaining notes are on the crystal's structure and ground state.", "Its volume ends 6% smaller than in the measured structure from which it began. The calculation leaves out thermal and zero-point expansion."]}, "run_times": {"this_property": ["r²SCAN+rVV10 single point with electric field gradients (58 atoms, 72 k-points): 87 s on 4 vCPUs (Intel Xeon)."]}}